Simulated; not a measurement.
{"formula": "PdAg7", "space_group": "Fm-3m", "property": "electric field gradients and quadrupole couplings", "method": {"name": "r²SCAN", "program": "dft", "known_error": "In our tests on 74 crystals, 83 quadrupole couplings of various elements lay typically 10% from the measured ones, and within 25% four times in five, though small ones can be far off."}, "notes": ["The gradients are for atoms at rest. Vzz is the tensor's principal value of largest size. A site's number counts its element's sites in the structure's order."], "structure": {"cell": {"a": 8.15}, "sites": [["Pd", "4a", 0, 0, 0], ["Ag", "4b", 0.5, 0.5, 0.5], ["Ag", "24d", 0, 0.25, 0.25]], "relaxed_in": "r²SCAN", "starting_structure": "a calculated one from the Alexandria database"}, "values": {"sites": {"Pd": {"Vzz_1e21_V_per_m2": 0.0}, "Ag1": {"Vzz_1e21_V_per_m2": 0.0}, "Ag2": {"Vzz_1e21_V_per_m2": -3.2, "asymmetry": 0.4, "Vzz_axis": "along ⟨110⟩ (towards a neighbouring Pd)"}}}, "ground_state": {"method": "r²SCAN", "program": "dft", "energy_above_hull_meV_per_atom": 0, "magnetic_order": "none"}, "notes_on_the_results": {"notes": ["By Löwdin's projections, Ag2's d orbitals hold 9.88 electrons, and dxy + dx²−y² − (dxz + dyz)/2 − dz² is 0.00, with z along the axis of Vzz. These counts move charge from anions to cations, so they compare only between sites with like neighbours, and to about 0.03 electron. A positive imbalance makes Vzz more positive, but uneven p orbitals, which aren't counted, often outweigh it."]}, "run_times": {"this_property": ["r²SCAN single point with electric field gradients, 2 runs (8 atoms): 11 s (11×11×11 k-mesh) and 21 s (14×14×14 k-mesh) on 4 vCPUs (AMD EPYC).", "r²SCAN single point (8 atoms, 9×9×9 k-mesh): 10 s on 4 vCPUs (AMD EPYC).", "Together these used 2.8 vCPU-minutes."]}}